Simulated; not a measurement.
{"formula": "Ba2CeNbO6", "space_group": "C2/m", "property": "magnetic ground state among collinear orders", "method": {"name": "r²SCAN+U (U = 1 eV on Ce)", "program": "dft", "known_error": "On oxides and halides of Ce and uranium we have tested it on only two measured magnets, which are too few to give its error."}, "notes": ["The moments are spins alone, and a site's is that within a sphere whose radius is about 0.4 of its atom's shortest bond.", "The electrons with a U may settle in several states, and this is the lowest that a search found in this cell. The moment on Ce is the spin alone, without the orbital moment, which opposes the spin and is usually larger.", "In our tests on UO₂, CeO₂ and CeF₃, the gap in r²SCAN+U was about 1 to 3 eV too narrow (against the measured gaps in Chen and Kaltsoyannis, J. Phys. Chem. C 126, 11426, 2022; Lukens et al., Chemical Science, 2023; and Itoh et al., Journal of Luminescence, 2009)."], "caution": "Some of these results are doubtful; see the notes after them.", "values": {"magnetic_order": "ferromagnetic", "kind_of_order_is_decided_in_this_method": false, "net_moment_μB_per_formula_unit": 1.0, "magnetisation_T": 0.073, "site_moments_μB": {"Ce": 0.93}, "list_of_orders": [{"order": "spins opposed in 2/3 of the Ce–Ce pairs at 6.07 Å, half at 6.10 Å and none at 6.14 Å", "energy_meV_per_magnetic_atom": -0.2}, {"order": "spins opposed in none of the Ce–Ce pairs at 6.07 Å, all at 6.10 Å and all at 6.14 Å", "energy_meV_per_magnetic_atom": -0.1}, {"order": "spins opposed in 2/3 of the Ce–Ce pairs at 6.07 Å, none at 6.10 Å and all at 6.14 Å", "energy_meV_per_magnetic_atom": -0.1}, {"order": "spins opposed in 2/3 of the Ce–Ce pairs at 6.07 Å, half at 6.10 Å and all at 6.14 Å", "energy_meV_per_magnetic_atom": 0.0}, {"order": "parallel spins", "energy_meV_per_magnetic_atom": 0}]}, "structure": {"cell": {"a": 10.5, "b": 6.072, "c": 6.138, "beta": 125.25}, "sites": [["Ba", "4i", 0.2484, 0, 0.7428], ["Ce", "2a", 0, 0, 0], ["Nb", "2d", 0, 0.5, 0.5], ["O", "4i", 0.2718, 0, 0.2048], ["O", "8j", 0.0365, 0.268, 0.3096]], "relaxed_in": "r²SCAN+U (U = 1 eV on Ce)", "starting_structure": "a calculated one from the Materials Project"}, "ground_state": {"method": "r²SCAN+U", "program": "dft", "energy_above_hull_meV_per_atom": 0}, "notes_on_the_results": {"notes": ["By their coarse meshes of k-points, the list's energies can be several meV off.", "The lowest orders that were compared lie within 1 meV per magnetic atom of each other, so in this method the crystal would order only below about 10 K, if at all, unless other pairs of spins couple more strongly.", "The magnetic order is undecided, since the lowest states are too close to rank with confidence. One of them has opposed spins and no net moment, and the values are for another.", "No state is clearly lower than this one, of those found from seven collinear starts. The list's distances and energies, per Ce, are from rougher runs with fewer k-points, on the structure relaxed from parallel spins. With the full k-points, and relaxed only where that promised a gain, the best other state lies 0.1 meV per Ce lower. That is so slight that parallel spins are shown by convention. The list leaves out further states, from 0.0 up."]}}